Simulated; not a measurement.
{"step": "Al(CH3)3Cl* → Al(CH3)3* + Cl*", "face": "IrAl(110)", "about": "Part of a network of reactions for the thermal atomic layer deposition of IrAl on itself. The slab was cut from the crystal at rev-vdW-DF2's lattice (a = 3.006 Å), and is 6.5 Å thick, with its lowest 50% of atoms held and Al and Ir outermost. In rev-vdW-DF2 it had the lowest surface energy, by only 1 to 3%, of 8 endings of 5 low-index faces that aren't polar, each in its smallest cell, at chemical potentials midway between those of the film's equilibria with its two neighbouring solids. In rev-vdW-DF2's tests of this slab with Cl, CO and an adatom, a finer k-mesh than the energies' moved an energy of adsorption by up to 0.04 eV (2.2%), a wider cell (where the site was the same) by 0.02 eV (1.0%), and more held layers by 0.08 eV (4.1%), where the percentages are of those energies' mean size.", "method": "Plane-wave PAW DFT in our DFT code. rev-vdW-DF2 made the structures and vibrations, from starts that learned potentials proposed, and r²SCAN+rVV10, optB88-vdW and RPBE are single points on those structures. optB88-vdW is close kin to rev-vdW-DF2, so their agreement shows little, and RPBE has no dispersion, so it binds large fragments too weakly. A star marks what is adsorbed. Each fragment is alone in its cell on a clean face, where a film that grows is crowded and rough. Energies are electronic, with no zero-point energy unless they say so. The slab is Al32Ir32, with its lowest 32 atoms held, in a cell of 1.02 nm² by 25 Å, with a dipole correction. Its k-mesh is 2×2 shifted for structures and 3×3 for energies, which are extrapolated from a Gaussian smearing of 0.2 eV. Each energy had a search for lower electronic states. rev-vdW-DF2's also tested for a magnet, and the other methods have spin only where it found one. Wavenumbers are with the slab held still, so by the reduced mass the stretch of a bond to one of its atoms is too low, by up to about half where that atom is much the lighter. Reactants and products are each at their lowest found, and apart, from runs that aren't among those timed here. For a metal complex that any cycle doses, a whole silane, H2, O2, O3 and N2O, that is only among the forms in which it lands from the gas. Atoms count as bonded within 1.22 times the sum of their covalent radii plus 0.1 Å, and hollows of different stacking aren't told apart.", "search": "The learned potential PET-MAD began 18 scans and 40 guesses with the bonds half made, and refined the lowest, which it also tried at 24 other places. Another learned potential climbed from 32 copies of the lowest tops. DFT tried 1 of the lowest paths, and a lower one may exist. Moves between sites and conformers are taken to be faster than the step. One calculator jumped between all these structures, which is the likely cause of any warning on its trajectory's energy.", "known_errors": ["Against 15 barriers of small molecules on Ru, Rh, Ir and NiAl, derived from measurements (three are those of functionals that match molecular beams, one of them RPBE), the mean absolute error was 0.41 eV (46% of the mean size) in rev-vdW-DF2, 0.50 (55%) in r²SCAN+rVV10, 0.35 (39%) in optB88-vdW and 0.16 (18%) in RPBE. On average rev-vdW-DF2 put the 7 from the gas 0.56 eV (77%) too low, the 5 splittings on the surface 0.29 eV (31%) too low and the 3 recombinations 0.28 eV (22%) too high. In rev-vdW-DF2, 29 differences between them of over 0.2 eV (0.87 on average) were 58% off, and 86% had the right sign. So rev-vdW-DF2 missed our pass mark (0.2 eV and 25%, with differences under 50% off and 85% right in sign). RPBE met it. Trends between faces are barely tested. No measured case had a halogen, a precursor or a large ligand, or was on Mo or a silicide.", "In all 26 whole reactions that were checked against tabulated enthalpies (of metal halides, carbonyls and RuO₄), all four methods put the way from the gaseous precursor to the film too far uphill, by a mean 1.6 to 1.9 eV a molecule (47% to 57% of the mean size). Their spread doesn't show this error, and how it's shared among the steps is unknown.", "A random 162 steps were searched again on PET-MAD alone, about three times as hard and from another seed. In rev-vdW-DF2 its top was over 0.1 eV lower (about 14% of a typical barrier) in 24, and that much higher in 11. Only 10 of the lower ones were converged saddles that lead to the products, and those were at most 0.5 eV lower.", "As a test of the program alone, VASP made r²SCAN+rVV10 single points on the same structures for 1099 steps of smaller fragments without spin. Its barriers differed from our DFT code's by a mean 0.004 eV (0.6% of their mean size), and by at most 0.03."], "outcome": "The top is a saddle that was converged on DFT's forces, with a negative curvature along its mode. DFT relaxations from its two sides gave the structures before and after it. Those could stop at 0.05 eV/Å, so either may be a shelf and no true minimum.", "top_above_the_reactants_eV": {"rev-vdW-DF2": 0.16, "r²SCAN+rVV10": 0.12, "optB88-vdW": 0.17, "RPBE": 0.18, "range": "0.06 eV, 38% of their mean size (0.05 eV without RPBE)"}, "reaction_energy_eV": {"rev-vdW-DF2": -0.49, "r²SCAN+rVV10": -0.46, "optB88-vdW": -0.49, "RPBE": -0.57, "range": "0.11 eV, 22% of their mean size (0.03 eV without RPBE)", "signs": "agree"}, "rates": {"about": "By transition-state theory, at kT/h over the highest in free energy of the top and the two sides, with no tunnelling, diffusion or count of equivalent paths. Where two fragments meet, a constant is per site, and is to be multiplied by both coverages. The adsorbate's atoms vibrate harmonically on a rigid slab, with imaginary modes and those under 50 cm⁻¹ raised to that, which understates the entropy of what is loosely bound.", "°C": [200, 300, 400], "forward": {"rev-vdW-DF2_zero_point_change_to_the_top_eV": -0.02, "rev-vdW-DF2_prefactor_over_the_top_at_300_°C_per_s": "4.8e+12", "log10_rate_constant_per_s": {"rev-vdW-DF2": [11.2, 11.5, 11.7], "r²SCAN+rVV10": [11.5, 11.8, 11.9], "optB88-vdW": [11.1, 11.4, 11.6], "RPBE": [10.9, 11.3, 11.5], "range": [0.6, 0.5, 0.4], "range_without_RPBE": [0.4, 0.4, 0.3]}}, "backward": {"rev-vdW-DF2_zero_point_change_to_the_top_eV": 0.01, "rev-vdW-DF2_prefactor_over_the_top_at_300_°C_per_s": "2.0e+11", "log10_rate_constant_per_s": {"rev-vdW-DF2": [4.3, 5.5, 6.3], "r²SCAN+rVV10": [5.0, 6.1, 6.8], "optB88-vdW": [4.3, 5.5, 6.3], "RPBE": [3.2, 4.6, 5.6], "range": [1.8, 1.5, 1.2], "range_without_RPBE": [0.7, 0.6, 0.5]}}}, "in_rev-vdW-DF2": {"apart": {"Al(CH3)3Cl*": "Al to 2 Al and 1 Ir; C to 1 Al and 1 Ir; Cl to 1 Ir", "Al(CH3)3*": "Al to 2 Al and 2 Ir; C to 1 Ir", "Cl*": "Cl to 2 Al and 1 Ir"}, "along_the_path": {"before": {"eV_against_the_top_on_the_structures_mesh": -0.17, "parting_Al1–Cl14_Å": 2.42, "bonded": "Al to 2 Al and 1 Ir; C to 1 Al and 1 Ir; Cl to 1 Ir"}, "top": {"eV_against_the_top_on_the_structures_mesh": 0.0, "parting_Al1–Cl14_Å": 2.74, "bonded": "Al to 1 Al and 1 Ir; C to 1 Al and 1 Ir; Cl to 1 Al and 1 Ir"}, "after": {"eV_against_the_top_on_the_structures_mesh": -0.76, "parting_Al1–Cl14_Å": 4.44, "bonded": "Al to 1 Ir; C to 1 Ir; Cl to 2 Al and 1 Ir"}}, "at_the_top": {"bonds_to_the_slab_Å": {"Al1–Ir(s)": [2.6], "Al1–Al(s)": [2.93], "C6–Ir(s)": [2.25], "C6–Al(s)": [2.49], "Cl14–Al(s)": [2.48], "Cl14–Ir(s)": [2.62]}, "own_bonds_Å": {"Al1–C2": 1.97, "Al1–C6": 2.4, "Al1–C10": 1.99, "Al1–Cl14": 2.74}, "bader_charge_e": -0.35, "bader_charges_e": {"Al1": 2.18, "C2": -0.7, "C6": -0.39, "C10": -0.73, "Cl14": -0.65}, "work_function_eV": {"clean": 5.22, "with_it": 4.89}, "d_band_centre_of_the_bonded_atoms_when_clean_eV": -1.69, "largest_move_of_a_slab_atom_Å": 0.27, "wavenumbers_cm-1": "30i 61 83 90 107 125 133 142 146 154 173 205 224 231 282 387 549 590 626 656 675 698 756 822 1177 1185 1299 1382 1393 1396 1403 1406 1453 2752 2851 2911 2914 2981 2985 2990 2991 3000", "structure_Å": "Al1 0.00 0.00 2.35; C2 1.38 0.83 3.49; H3 0.97 1.72 3.99; H4 1.71 0.13 4.28; H5 2.26 1.14 2.92; C6 1.32 -1.95 1.90; H7 1.72 -3.00 1.89; H8 0.49 -2.10 2.62; H9 2.14 -1.42 2.41; C10 -1.68 -0.67 3.16; H11 -1.65 -0.43 4.24; H12 -2.59 -0.20 2.76; H13 -1.81 -1.76 3.08; Cl14 -1.11 2.46 1.90; Al(s) -0.07 1.52 -0.15; Ir(s) 0.65 -0.95 0.01; Al(s) 1.59 -3.40 -0.11; Ir(s) -1.13 3.98 -0.23"}}, "notes": ["Past the top further bonds part, to give Al(CH3)2* + CH3* + Cl*, so the path doesn't end at the equation's products, and any backward rate follows only from detailed balance."], "notes_on_the_results": {"doubts": ["Al(CH3)3* is 0.23 eV higher in rev-vdW-DF2 in the lowest pose found with no bond past the usual limit."]}, "run_times": ["a search for a fragment's poses with the learned potential PET-MAD (78 atoms): 558 s on 16 vCPUs (AMD EPYC).", "a search for a step's saddles with the learned potential PET-MAD (78 atoms): 905 s on 16 vCPUs (Intel Xeon).", "rev-vdW-DF2 search for a saddle and its ends in our DFT code, with the learned potential PET-MAD choosing the steps, 2 runs (78 atoms): 94 to 2,613 s each on 16 vCPUs (AMD EPYC, Intel Xeon).", "rev-vdW-DF2 relaxation of a slab in our DFT code (64 atoms): 18 s on 16 vCPUs (AMD EPYC).", "rev-vdW-DF2 single point on a slab in our DFT code, with a search for lower electronic states, 3 runs (64 to 78 atoms): 13 to 190 s each on 16 vCPUs (AMD EPYC).", "r²SCAN+rVV10 single point on a slab in our DFT code, with a search for lower electronic states, 2 runs (64 to 78 atoms): 79 to 97 s each on 16 vCPUs (AMD EPYC).", "optB88-vdW single point on a slab in our DFT code, with a search for lower electronic states, 2 runs (64 to 78 atoms): 30 to 49 s each on 16 vCPUs (AMD EPYC).", "RPBE single point on a slab in our DFT code, with a search for lower electronic states, 2 runs (64 to 78 atoms): 19 to 28 s each on 16 vCPUs (AMD EPYC).", "searches for saddles and their ends with a learned potential, and not DFT (78 atoms): 10 s on one shared H100.", "rev-vdW-DF2 force constants of an adsorbate by finite differences in our DFT code, 3 runs (78 atoms): 262 to 526 s each on 16 vCPUs (AMD EPYC, Intel Xeon)."]}